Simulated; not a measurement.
{"formula": "CaNi2As2", "space_group": "I4/mmm", "property": "vacancy", "of": {"defect": "As vacancy", "charge": 0}, "method": {"name": "r²SCAN supercell, relaxed in a fixed cell", "program": "dft", "known_error": "In 25 pure metals the vacancy's energy was 0.3 eV from the measured one on average and up to 1.1 eV off; no alloy or metallic compound was checked, and of magnetic compounds only two oxides, whose O vacancies were 0.3 and 0.9 eV too high."}, "notes": ["It is in a supercell of 60 atoms that repeats every 9.9 Å.", "In the compound the chemical potential of As is at most its element's, and wherever it is lower, the vacancy costs less by as much."], "caution": "Some of these results are doubtful; see the notes after them.", "values": {"formation_energy_with_its_atom_put_in_its_element_eV": 2.45, "the_same_with_no_atom_moved_eV": 2.72, "element_as": "black As (space group Cmce, not its usual form)", "change_of_net_moment_muB": 0.0}, "structure": {"cell": {"a": 4.055, "c": 9.935}, "sites": [["Ca", "2a", 0, 0, 0], ["Ni", "4d", 0, 0.5, 0.25], ["As", "4e", 0, 0, 0.3678]], "relaxed_in": "r²SCAN", "starting_structure": "a calculated one from the Materials Project"}, "ground_state": {"method": "r²SCAN", "program": "dft", "energy_above_hull_meV_per_atom": 0, "magnetic_order": "none"}, "notes_on_the_results": {"notes": ["The energy with no atom moved is rough, since it adds the gain by relaxing as found on the relaxation's coarser k-points.", "Relaxing moves the nearest atoms: 4 Ni by 0.38 Å outwards; 1 As by 0.27 Å inwards.", "The final run's finer k-points raised the vacancy's energy by 0.09 eV, which is included. A learned potential (PET-OMat) gave DFT its first guess. It also pushed the atoms around this vacancy to look for other minima, and the lowest that it reached in that way led DFT to the same energy as another starting structure. From the undistorted crystal, DFT reached the same energy."]}, "run_times": {"this_property": ["The learned potential PET-OMat, relaxations of a supercell with a vacancy (59 atoms, 1 defect position): 43 s on 16 vCPUs (AMD EPYC).", "r²SCAN relaxation in a fixed cell, 4 runs (16 k-points): from 37 s (60 atoms, 4 steps) to 75 s (59 atoms, 9 steps) on 16 vCPUs (AMD EPYC), summing to 3.8 min.", "r²SCAN single point, 8 runs (59 atoms): from 28 s (16 k-points) to 2.5 min (144 k-points) on 16 vCPUs (AMD EPYC), summing to 9.7 min.", "r²SCAN single point, 2 runs (5 atoms): 7 s (192 k-points) and 13 s (1,728 k-points) on 4 vCPUs (AMD EPYC).", "Together these used 3.8 vCPU-hours.", "Its runs, timed or not, include those on the perfect crystal, but not any shared ones behind its element's energy."]}}